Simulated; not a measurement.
{"material": "amorphous Ge₁₅Se₆₇Te₁₈", "nominal_atomic_percent": {"Ge": 15.0, "Se": 67.0, "Te": 18.0}, "how_its_cells_were_made": "A learned potential (a NEP) cooled 6 melts of about 100 atoms (starting temperature 1200 K) at 0.7 K/ps, under 0.3 GPa, and another, PET-MAD, annealed them. VASP, in r²SCAN+rVV10 without spin, then relaxed each glass's atoms and volume at 0 K. The melts were cooled under a load, which was chosen to bring six trial glasses near their measured densities. So fast a quench leaves more disorder than a real glass has, and the composition may really crystallise or unmix.", "cell": "Number 1 of 6. One cell's values scatter about the glass's.", "atoms_in_the_cell": {"Ge": 15, "Se": 67, "Te": 18}, "structure": {"method": "A learned potential's quench, last relaxed in r²SCAN+rVV10 by our DFT code.", "cubic_cell_side_angstrom": 14.709, "positions_angstrom": {"Ge": [[4.02, 4.45, 12.41], [3.43, 13.07, 8.57], [4.64, 13.91, 12.05], [13.13, 2.84, 13.05], [10.76, 14.06, 11.58], [3.23, 12.16, 0.28], [14.58, 1.94, 5.56], [9.78, 1.94, 13.86], [8.12, 12.9, 10.55], [12.29, 7.43, 4.4], [13.62, 2.04, 2.11], [1.76, 10.28, 7.46], [0.91, 5.57, 13.32], [14.44, 7.29, 1.49], [0.82, 8.82, 4.5]], "Se": [[8.78, 9.69, 1.77], [6.86, 13.18, 12.57], [4.68, 13.89, 4.05], [1.97, 12.51, 2.32], [7.16, 4.24, 13.78], [7.23, 11.75, 8.69], [0.14, 0.48, 0.84], [8.14, 3.43, 8.16], [10.04, 11.79, 11.44], [1.79, 6.13, 1.94], [7.25, 4.43, 6.24], [8.62, 0.8, 2.35], [3.9, 11.3, 7.07], [2.09, 10.45, 13.78], [2.82, 6.5, 12.28], [13.11, 7.81, 8.41], [4.66, 4.45, 3.49], [1.05, 13.41, 8.37], [5.8, 8.02, 13.18], [7.53, 1.99, 13.12], [0.31, 10.8, 5.65], [10.61, 14.45, 13.9], [4.62, 5.67, 9.12], [9.53, 11.79, 1.01], [7.36, 8.5, 5.46], [1.88, 0.12, 2.43], [3.65, 12.17, 10.79], [10.53, 6.35, 5.57], [4.02, 10.03, 3.43], [11.86, 0.97, 3.36], [4.71, 1.4, 11.07], [14.0, 0.61, 12.66], [12.81, 3.68, 0.55], [6.89, 2.08, 3.32], [9.57, 8.32, 14.69], [14.19, 7.37, 13.84], [10.94, 3.2, 12.2], [14.41, 6.89, 5.33], [2.22, 7.95, 7.76], [11.28, 7.1, 11.76], [11.38, 2.8, 6.94], [11.83, 11.78, 1.47], [3.33, 4.72, 5.4], [3.14, 8.23, 4.62], [4.95, 4.09, 14.58], [12.87, 0.01, 10.69], [4.82, 0.25, 8.1], [12.24, 6.64, 2.16], [5.45, 11.4, 0.62], [5.51, 6.52, 2.63], [0.2, 9.45, 2.3], [13.36, 0.01, 4.93], [13.73, 3.29, 7.33], [0.66, 11.26, 9.33], [9.95, 2.53, 1.47], [9.17, 0.28, 10.05], [7.83, 8.02, 9.13], [9.12, 12.43, 4.49], [1.66, 4.28, 0.49], [5.88, 4.8, 10.91], [1.97, 1.18, 6.39], [11.53, 9.67, 4.41], [3.41, 14.33, 14.03], [0.23, 3.29, 3.62], [2.72, 2.54, 11.7], [14.56, 4.22, 11.69], [4.94, 1.13, 2.56]], "Te": [[9.87, 5.04, 9.08], [6.22, 9.8, 10.03], [7.96, 9.3, 12.93], [0.62, 7.29, 9.63], [12.64, 10.57, 14.03], [9.57, 13.64, 6.68], [10.75, 3.92, 4.8], [0.1, 11.86, 13.01], [7.83, 6.88, 3.54], [6.15, 14.17, 6.04], [10.63, 9.73, 6.82], [11.74, 12.08, 7.55], [6.98, 10.85, 4.53], [4.76, 3.79, 7.33], [1.99, 3.05, 8.13], [4.81, 8.97, 0.94], [11.99, 9.04, 10.33], [8.71, 6.69, 11.14]]}}, "density": {"method": "The volume that VASP's r²SCAN+rVV10 gave after the learned potential's quench.", "known_error": "It was about 4% under the measured density in 32 chalcogenide glasses and films.", "g_per_cm3": 4.53}, "thermal_conductivity": {"method": "Calculated by the harmonic theory of Allen and Feldman, in r²SCAN+rVV10 without spin, by our plane-wave PAW DFT code. That relaxed the cell's atoms again at its volume, to 0.003 eV/Å, and found its force constants by perturbation theory, at 300 eV and Γ. They were interpolated to 4×4×4 wavevectors, with the long-ranged forces of the Born charges. A mode's diffusivity sums its couplings to the others by the heat flux, and we gave that sum's delta function a Gaussian's standard deviation of 0.34 meV, which is four spacings of the lower half of the modes. The modes have Bose–Einstein statistics, and the structure is frozen at every temperature. Anharmonicity, the long free paths of sound waves, any electrons' heat and a film's interfaces are left out.", "known_error": "It usually reads low, and it failed its check on changes. For about 35 chalcogenide glasses and films at room temperature, it gave a median of about 0.75 of the measured value, and 0.6 to 1.15 for eight in ten. Most bulk selenides read about 0.7, as did Ge₂Sb₂Te₅, the best-measured film, while one laboratory's films and two Te-rich glasses mostly read high. It followed the changes among bulk Ge–Ga–Se glasses, but among like tellurides it did worse than assuming none. Other temperatures are unchecked, and many such glasses soften or crystallise below 600 K.", "at_300_k_w_per_m_k": 0.131, "along_x_y_and_z_at_300_k_w_per_m_k": [0.167, 0.103, 0.123], "by_temperature_w_per_m_k": {"100 K": 0.121, "150 K": 0.127, "200 K": 0.129, "250 K": 0.131, "300 K": 0.131, "400 K": 0.132, "500 K": 0.132, "600 K": 0.133}}, "dielectric_response": {"method": "Perturbation theory in r²SCAN+rVV10 by our DFT code, on one shifted k-point, with the ions' part from the harmonic modes at Γ. One soft mode can dominate that part in a cell.", "known_error": "These weren't checked against measurements, and defect levels in a quenched cell's gap can inflate them. In 99 chalcogenide cells the electronic constant was a median 6% above that of a method in VASP, and the static one 9%. In this cell, the program warned that the k-points may be too few for this response.", "electronic_dielectric_constant": 8.46, "static_dielectric_constant": 12.4, "mean_born_charges_e": {"Ge": 2.49, "Se": -0.74, "Te": 0.69}}, "run_times": ["r²SCAN+rVV10 relaxation, perturbation theory with a field and Allen–Feldman sums in our DFT code (100 atoms): 1,745 s on 16 vCPUs (AMD EPYC)."]}